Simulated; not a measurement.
{"formula": "CaCr3(BO3)4", "space_group": "R32", "property": "electric field gradients and quadrupole couplings", "method": {"name": "r²SCAN+U (U = 1 eV on Cr)", "program": "dft", "known_error": "In our tests on 74 crystals, none a known magnet or with a U, 83 quadrupole couplings lay typically 10% from the measured ones, but small ones can be far off, and in four salts with nearly degenerate d orbitals Fe's Mössbauer splittings were mostly 1.6 to 3 times too large."}, "notes": ["The gradients are for atoms at rest. Vzz is the tensor's principal value of largest size. A coupling is the size of eQVzz/h, for the isotope's tabulated quadrupole moment Q (Stone, IAEA, INDC(NDS)-0833, 2021). A site's number counts its element's sites in the structure's order.", "The gradients are those of the magnetic state, whose order, uneven filling of the orbitals or slight distortion can give a site a gradient or an asymmetry that the structure's symmetry forbids. Where it makes a site's atoms differ, the largest is given. An NQR line leaves out the hyperfine field of that order, which would split it.", "The remaining notes are on the crystal's structure and ground state.", "r²SCAN+U can choose the wrong magnetic order, or give one to a crystal that really has none."], "caution": "Some of these results are doubtful; see the notes after them.", "structure": {"cell": {"a": 9.474, "c": 7.409}, "sites": [["Ca", "3a", 0, 0, 0], ["Cr", "9d", 0.5533, 0, 0], ["B", "3b", 0, 0, 0.5], ["B", "9e", 0.4433, 0, 0.5], ["O", "9e", 0.5897, 0, 0.5], ["O", "9e", 0.8543, 0, 0.5], ["O", "18f", 0.0289, 0.216, 0.1907]], "relaxed_in": "r²SCAN+U (U = 1 eV on Cr)", "starting_structure": "a calculated one from the Alexandria database"}, "values": {"sites": {"Ca": {"Vzz_1e21_V_per_m2": -1.53, "asymmetry": 0.0, "isotope": "43Ca", "quadrupole_coupling_size_MHz": 1.51, "highest_NQR_line_MHz": 0.323}, "Cr": {"Vzz_1e21_V_per_m2": 3.82, "asymmetry": 0.35, "isotope": "53Cr", "quadrupole_coupling_size_MHz": 13.9, "highest_NQR_line_MHz": 7.07}, "B1": {"Vzz_1e21_V_per_m2": 2.81, "asymmetry": 0.0, "Vzz_axis": "along c", "isotope": "11B", "quadrupole_coupling_size_MHz": 2.76, "highest_NQR_line_MHz": 1.38}, "B2": {"Vzz_1e21_V_per_m2": 2.7, "asymmetry": 0.14, "Vzz_axis": "at 88° to its shortest bond (to O)", "isotope": "11B", "quadrupole_coupling_size_MHz": 2.65, "highest_NQR_line_MHz": 1.33}, "O1": {"Vzz_1e21_V_per_m2": -7.17, "asymmetry": 0.67, "isotope": "17O", "quadrupole_coupling_size_MHz": 4.44, "highest_NQR_line_MHz": 1.24}, "O2": {"Vzz_1e21_V_per_m2": -7.69, "asymmetry": 0.6, "isotope": "17O", "quadrupole_coupling_size_MHz": 4.76, "highest_NQR_line_MHz": 1.35}, "O3": {"Vzz_1e21_V_per_m2": 6.39, "asymmetry": 0.85, "isotope": "17O", "quadrupole_coupling_size_MHz": 3.95, "highest_NQR_line_MHz": 1.07}}}, "ground_state": {"method": "r²SCAN+U", "program": "dft", "energy_above_hull_meV_per_atom": 40, "magnetic_order": "ferromagnetic"}, "notes_on_the_results": {"notes": ["By Löwdin's projections, B1's p orbital along the axis of Vzz holds 0.48 electrons, and the two across it 0.63 each on average; B2's p orbital along the axis of Vzz holds 0.52 electrons, and the two across it 0.64 each on average. These counts move charge from anions to cations, so they compare only between sites with like neighbours, and to about 0.03 electron. In our tests an imbalance of under 0.2 electron followed the gradient poorly.", "At Ca, Cr, O1, O2 and O3, a coarser mesh of k-points may change the gradient by up to a quarter, or by 0.04 × 10²¹ V/m² where it is small.", "Where the asymmetry is near 1, Vzz's sign and axis say little.", "The remaining notes are on the crystal's structure and ground state.", "The electrons with a U may settle in several states, and this is the lowest that a search found in this cell.", "The ground state's Fermi level lies about 0.3 eV below a gap of about 2.7 eV, with 1 hole between them for every 20 atoms. A functional without exact exchange, or a high symmetry, can spread out a carrier that the real crystal traps.", "The crystal comes out as a metal with its U, which suits insulators: a U favours moments, and an order of charges or orbitals that would open a gap can be missed."]}, "run_times": {"this_property": ["r²SCAN+U single point with electric field gradients, 2 runs (20 atoms, spin-polarised): 35 s (8×8×8 k-mesh) and 97 s (11×11×11 k-mesh) on 16 vCPUs (AMD EPYC).", "r²SCAN+U single point (20 atoms, 8×8×8 k-mesh, spin-polarised): 60 s on 16 vCPUs (AMD EPYC).", "Together these used 51 vCPU-minutes."]}}